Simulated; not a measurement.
{"formula": "CsHS2O7", "space_group": "P-1", "property": "relaxed structure and formation energy", "method": {"name": "r²SCAN", "program": "dft", "known_error": "On oxides and halides in our tests, it missed measured formation enthalpies by 0.07 eV per atom and volumes by 1% on average. Its competing phases and elements may have used any of our builds. Put on one zero, their energies agreed within 0.13 meV per atom in nine of ten, but about one magnetic run in fifty ended in another state."}, "notes": ["A learned potential took the relaxation's first steps, and DFT finished it. No distortion of lower symmetry was looked for, except any that an order of spins or orbitals brings, so the crystal may be unstable against one.", "The hull is built from a list of measured and predicted phases of these elements, in the same method. Most of those were relaxed by a learned potential and then loosely by DFT, which in a few left the potential's cell as it was.", "A label such as S1 counts that element's sites, in the structure's order.", "The formation energy is relative to bcc Cs, H₂ molecules, orthorhombic S₈ and O₂ molecules.", "Our list of phases has no other structure of this formula, so none was compared.", "The gap in r²SCAN is typically 20 to 30% too narrow, by our tests."], "structure": {"cell": {"a": 5.422, "b": 7.992, "c": 8.808, "alpha": 93.66, "beta": 103.41, "gamma": 106.1}, "sites": [["Cs", "2i", 0.202, 0.3117, 0.1364], ["H", "2i", 0.1856, 0.8902, 0.3453], ["S", "2i", 0.1506, 0.3056, 0.6175], ["S", "2i", 0.482, 0.1383, 0.8208], ["O", "2i", 0.1001, 0.8534, 0.4339], ["O", "2i", 0.157, 0.4047, 0.7606], ["O", "2i", 0.1847, 0.3893, 0.4831], ["O", "2i", 0.2399, 0.0318, 0.849], ["O", "2i", 0.3524, 0.9589, 0.2282], ["O", "2i", 0.3731, 0.7085, 0.0641], ["O", "2i", 0.3903, 0.2202, 0.6521]], "relaxed_in": "r²SCAN", "before_relaxation": {"source": "a calculated one from the Materials Project", "space_group": "P-1", "cell": {"a": 5.525, "b": 8.211, "c": 8.898, "alpha": 94.37, "beta": 101.95, "gamma": 105.79}, "sites": [["Cs", "2i", 0.1961, 0.3087, 0.1369], ["H", "2i", 0.1813, 0.8821, 0.3519], ["S", "2i", 0.1564, 0.3084, 0.6156], ["S", "2i", 0.4785, 0.1374, 0.8135], ["O", "2i", 0.0928, 0.8443, 0.4395], ["O", "2i", 0.1569, 0.4034, 0.7587], ["O", "2i", 0.2, 0.3935, 0.4849], ["O", "2i", 0.2417, 0.0326, 0.8442], ["O", "2i", 0.3591, 0.9571, 0.2416], ["O", "2i", 0.3801, 0.7137, 0.0717], ["O", "2i", 0.3871, 0.2194, 0.6465]]}}, "values": {"formation_energy_eV_per_atom": -1.521, "energy_above_hull_meV_per_atom": 0, "cohesive_energy_eV_per_atom": 4.14, "band_gap_eV": 6.31, "gap_is_direct": true, "least_direct_gap_eV": 6.31, "density_g_per_cm3": 2.91, "volume_Å3_per_atom": 16.06, "magnetic_order": "none", "dimensions_of_bonding": 3, "is_polar": false, "nearest_neighbours_Å": {"H–O": 1.02, "S–O": 1.42, "Cs–O": 3.1}, "neighbours": {"Cs": "10 O at 3.10 to 3.57 Å [2 more O at 3.87 to 3.88 Å]", "H": "1 O at 1.02 Å, facing 1 O at 1.55 Å (O–H···O 172°)", "S1": "4 O at 1.42 to 1.61 Å", "S2": "4 O (2 at 1.44, 1 at 1.46 and 1 at 1.69 Å)", "O1": "1 H at 1.02 Å and 1 S at 1.53 Å", "O2 and O6": "1 S at 1.43 to 1.44 Å and 3 Cs at 3.16 to 3.57 Å", "O3 and O5": "1 S at 1.42 to 1.46 Å and 1 Cs at 3.10 to 3.24 Å", "O4": "1 S at 1.44 Å and 2 Cs at 3.14 and 3.35 Å", "O7": "2 S at 1.61 and 1.69 Å (123° apart)"}, "shortest_distances_of_other_pairs_Å": {"Cs–S": 3.82}, "lowest_mixture_of_other_formulas": [{"formula": "Cs2S5O16", "space_group": "P2_1", "share_of_atoms": 0.465, "formation_energy_eV_per_atom": -1.485, "structure_is_from": "OQMD"}, {"formula": "Cs(H2SO4)(HSO4)", "space_group": "P2_1/c", "share_of_atoms": 0.424, "formation_energy_eV_per_atom": -1.453, "structure_is_from": "the Materials Project"}, {"formula": "Cs2S2O7", "space_group": "P-1", "share_of_atoms": 0.111, "formation_energy_eV_per_atom": -1.809, "structure_is_by_analogy": true}], "energy_above_that_mixture_meV_per_atom": -13}, "notes_on_the_results": {"notes": ["Through its 4 O, each S shares a corner with 1 S (S–O–S 123°). That count leaves out Cs.", "No moments survive from a start with parallel spins.", "The band gap is direct, at Γ."]}, "run_times": {"relaxation_and_ground_state": ["The learned potential PET-MAD, first guess at the structure, which DFT may not use (22 atoms): 11 s on 4 vCPUs (Intel Xeon).", "r²SCAN single point, 2 runs (22 atoms): 11 s (32 k-points, spin-polarised) and 13 s (112 k-points) on 16 vCPUs (AMD EPYC).", "r²SCAN relaxation (22 atoms, 32 k-points, 11 steps): 16 s on 16 vCPUs (AMD EPYC).", "r²SCAN single point with band energies, 2 runs (22 atoms, 32 k-points): 9 s (bands at 30 k-points) and 17 s (bands at 130 k-points) on 16 vCPUs (AMD EPYC).", "Together these used 18 vCPU-minutes."]}}